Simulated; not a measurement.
{"formula": "Li2Tl2SeS3", "space_group": "C2", "property": "band gap", "method": {"name": "HSE06, without phonons or spin–orbit coupling, but for the values that name the coupling", "program": "dft", "known_error": "In our tests on 150 semiconductors to which it gave 1 to 4 eV, HSE06 missed the measured gap by 0.3 eV on average, and was up to about 1 eV too narrow in ionic ones."}, "notes": ["The change that spin–orbit coupling makes to the gap is from HSE06 made self-consistent with it."], "values": {"band_gap_eV": 1.96, "gap_type": "direct", "valence_top_at": "Γ", "conduction_bottom_at": "Γ", "least_direct_gap_eV": 1.96, "band_gap_with_spin_orbit_eV": 1.93, "least_direct_gap_with_spin_orbit_eV": 1.93}, "structure": {"cell": {"a": 13.022, "b": 5.77, "c": 5.852, "beta": 116.47}, "sites": [["Li", "4c", 0.1323, 0, 0.8681], ["Tl", "4c", 0.1249, 0.5151, 0.3777], ["Se", "2a", 0, 0.2317, 0], ["S", "2b", 0, 0.7793, 0.5], ["S", "4c", 0.2497, 0.763, 0.2385]], "relaxed_in": "r²SCAN", "starting_structure": "a calculated one from the Open Quantum Materials Database"}, "ground_state": {"method": "r²SCAN", "program": "dft", "energy_above_hull_meV_per_atom": 4, "band_gap_eV": 1.42, "band_gap_with_spin_orbit_eV": 1.4, "magnetic_order": "none"}, "run_times": {"this_property": ["HSE06 single point with band energies (8 atoms, 75 k-points, bands at 1 k-point): 16 s on 16 vCPUs (Intel Xeon).", "HSE06 single point (8 atoms, 16 k-points): 15 s on 16 vCPUs (Intel Xeon).", "HSE06+SOC single point (8 atoms, 16 k-points): 29 s on 16 vCPUs (Intel Xeon).", "Together these used 16 vCPU-minutes."]}}